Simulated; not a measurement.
{"formula": "GaGeSb", "space_group": "P-3m1", "property": "lattice thermal conductivity", "of": {"temperature_K": 300}, "method": {"name": "the phonons' Boltzmann equation with three-phonon, four-phonon and isotope scattering but none by electrons, and wave-like tunnelling between branches, on forces from r²SCAN+rVV10", "program": "The DFT code, phono3py 4.13 and FourPhonon 1.3, with our own scripts for the force constants", "known_error": "In our test of r²SCAN near 300 K on 44 crystals that are bonded in three dimensions, it lay typically 13% above single crystals' measured values and 50% above polycrystals', and one in ten was off by a factor of 2. None of those was a metal or a magnet, or held hydrogen."}, "notes": ["The crystal is taken as perfectly ordered, and any mixing of its elements on one kind of site, as in a solid solution, would usually lower the conductivity, and greatly if their masses differ widely.", "The conductivity is a mean over directions, for the perfect lattice as it is at 0 K, whether or not that survives to this temperature.", "The force constants were fitted to the forces in 124 randomly displaced supercells, without the long-range forces of Born charges, which need a gap.", "The strongest bonds set the cubic forces' share, which says little of a loosely held atom.", "The carriers' medians are weighted by the heat that each mode carries, and that of the free path needn't be the product of the other two. These medians follow whichever modes still carry the heat, so more scattering can raise them.", "Branches are counted from the lowest at each wavevector.", "The phonons' mesh has 2,023 wavevectors, and a listed mode's share of the heat is that of all its equivalent wavevectors together. The modes nearest Γ also stand for the longer waves that the mesh misses, so their shares, and those of the lowest frequencies, depend on the mesh.", "The grains' walls are taken to scatter every phonon. The values by axis within one grain have the bulk crystal's tunnelling.", "The heat capacity and the diffusivity too are the vibrations' alone.", "The supercells' electrons are smeared by 0.2 eV, which weakens any anomaly that comes from the Fermi surface.", "Wavevectors q are in the reciprocal axes of the conventional cell.", "The values leave out spin–orbit coupling."], "caution": "Some of these results are doubtful; see the notes after them.", "structure": {"cell": {"a": 4.217, "c": 10.378}, "sites": [["Ga", "2c", 0, 0, 0.1177], ["Ge", "2d", "1/3", "2/3", 0.465], ["Sb", "2d", "1/3", "2/3", 0.2107]], "relaxed_in": "r²SCAN+rVV10", "starting_structure": "a calculated one from the Alexandria database"}, "values": {"conductivity_W_per_m_K": 24, "conductivity_by_axis_W_per_m_K": {"a": 26, "b": 26, "c": 22}, "isotopically_pure_conductivity_W_per_m_K": 25, "conductivity_in_100_nm_grains_W_per_m_K": 9.4, "conductivity_by_axis_within_one_100_nm_grain_W_per_m_K": {"a": 11, "b": 11, "c": 7.0}, "frequency_below_which_heat_is_carried_in_100_nm_grains_cm-1": {"50%": 65, "90%": 124}, "percent_of_heat_by_the_lowest_three_branches_in_100_nm_grains": 43, "lattice_thermal_diffusivity_mm2_per_s": 17, "isochoric_heat_capacity_MJ_per_m3_K": 1.47, "heat_carriers": {"median_free_path_nm": 220, "median_speed_km_per_s": 2.3, "median_lifetime_ps": 89, "percent_of_heat_capacity_that_carries_half_the_heat": 1.5}, "frequency_below_which_heat_is_carried_cm-1": {"50%": 44, "90%": 94}, "percent_of_heat_by_frequency_cm-1": {"0 to 20": 18, "20 to 40": 28, "40 to 60": 22, "60 to 80": 16, "80 to 100": 7, "100 to 120": 4, "over 120": 5}, "percent_of_heat_by_branch": {"1": 26, "2": 24, "3": 17, "4": 5, "5": 6, "6": 6, "7 to 18": 17}, "modes_that_carry_the_most_heat": [{"branch": 1, "at": "q = (1/17, 0, 0)", "equivalent_wavevectors": 6, "frequency_cm-1": 12, "speed_km_per_s": 2.4, "lifetime_ps": 1200, "percent_of_heat": 4.1}, {"branch": 3, "at": "q = (1/17, 0, 0)", "equivalent_wavevectors": 6, "frequency_cm-1": 24, "speed_km_per_s": 4.4, "lifetime_ps": 330, "percent_of_heat": 4.0}, {"branch": 2, "at": "q = (1/17, 0, 0)", "equivalent_wavevectors": 6, "frequency_cm-1": 13, "speed_km_per_s": 2.5, "lifetime_ps": 780, "percent_of_heat": 2.9}, {"branch": 3, "at": "q = (1/17, 0, 1/7)", "equivalent_wavevectors": 6, "frequency_cm-1": 29, "speed_km_per_s": 4.1, "lifetime_ps": 260, "percent_of_heat": 2.2}, {"branch": 1, "at": "q = (0, 1/17, 1/7)", "equivalent_wavevectors": 6, "frequency_cm-1": 14, "speed_km_per_s": 2.0, "lifetime_ps": 930, "percent_of_heat": 1.9}, {"branch": 2, "at": "q = (0, 1/17, 1/7)", "equivalent_wavevectors": 6, "frequency_cm-1": 18, "speed_km_per_s": 2.7, "lifetime_ps": 480, "percent_of_heat": 1.8}, {"branch": 3, "at": "q = (0, 1/17, 1/7)", "equivalent_wavevectors": 6, "frequency_cm-1": 32, "speed_km_per_s": 4.3, "lifetime_ps": 190, "percent_of_heat": 1.8}, {"branch": 3, "at": "q = (0, 0, 1/7)", "equivalent_wavevectors": 2, "frequency_cm-1": 21, "speed_km_per_s": 4.7, "lifetime_ps": 420, "percent_of_heat": 1.7}], "heat_capacity_weighted_anharmonic_linewidth_percent_of_frequency": 0.6, "cubic_forces_at_classical_thermal_displacements_percent_of_harmonic": 17, "four_phonon_percent_of_heat_carrying_phonons_scattering": 13, "tunnelling_percent_of_conductivity": 0}, "ground_state": {"method": "r²SCAN+rVV10", "program": "dft", "energy_above_hull_meV_per_atom": 83, "magnetic_order": "none"}, "notes_on_the_results": {"notes": ["In r²SCAN+rVV10 the crystal has no gap, or one of under 0.1 eV. Heat that electrons carry, which is most of a good metal's, is left out, and so is their scattering of phonons. In our test, InAs, InSb and black phosphorus, whose calculated gaps are under 0.1 eV, came within 13% of their measured conductivities. Cu, TiC and θ-TaN came within 15% of the lattice's part in published calculations that have that scattering, but W was 4 times as high. Al was about 2 to 3.5 times as high as published even without it. TiN, HfN, TaC and NbC, which were checked for their high values, were 4 to 9 times as high as published lattice parts.", "The conductivity would be 17% higher without four-phonon scattering, and 2% lower in the relaxation-time approximation.", "Our own correction for the longest sound waves, which phono3py's mesh samples poorly, gives 11% of the conductivity.", "By the fitted force constants, the lowest optical mode at Γ is 43 cm⁻¹, moving the atoms mostly perpendicular to c, with 63% of its kinetic energy on Sb and 37% on Ga; and the lowest mode of the waves that double the cell, at A, is 31 cm⁻¹, moving the atoms mostly perpendicular to c, with 61% of its kinetic energy on Sb and 38% on Ga. Under 40 cm⁻¹ the fit can be off by tens of cm⁻¹, and can hide a weak instability.", "A separate calculation of its harmonic spectrum, by frozen waves, found no imaginary mode at its own wavevectors."]}, "run_times": {"this_property": ["Drawing of randomly displaced supercells: 1 s on 4 vCPUs (AMD EPYC).", "r²SCAN+rVV10 single point, 128 runs: from 12 s (24 atoms, 3×3×3 k-mesh) to 61 s (30 atoms, 64 k-points) on 16 vCPUs (AMD EPYC), summing to 45 min.", "phono3py and FourPhonon, phonon Boltzmann transport with three-phonon scattering and randomly sampled four-phonon processes, after a fit of force constants to given forces (6 atoms, 2,023 three-phonon q-points): 2.9 min on 16 vCPUs (AMD EPYC).", "Together these used 13 vCPU-hours."]}}